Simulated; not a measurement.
{"formula": "La6In2Al", "space_group": "P-62m", "property": "magnetic moments under pressure", "method": {"name": "r²SCAN, from cells of slightly less and more volume with the shape and atoms relaxed, at 0 K", "program": "dft", "known_error": "In our tests of r²SCAN on three strongly magnetic metals, the net moment's fall with pressure was within 12% of the measured one in two of them, but three times too small in YFe₂, and in 29 crystals whose d ln m/d ln V was 1 or more, another meta-GGA found no magnetic order in half, and typically differed by a factor of two in the rest."}, "notes": ["The remaining notes are on the crystal's structure and ground state.", "r²SCAN can give a metal moments that are too large, or that the real one lacks, and can choose the wrong order."], "structure": {"cell": {"a": 8.601, "c": 4.759}, "sites": [["La", "3f", 0.2532, 0, 0], ["La", "3g", 0.5908, 0, 0.5], ["In", "2c", "1/3", "2/3", 0], ["Al", "1b", 0, 0, 0.5]], "relaxed_in": "r²SCAN", "starting_structure": "a calculated one from the Alexandria database"}, "values": {"log_moment_slope_with_log_volume": 0.76, "hydrostatic_bulk_modulus_GPa": 39.6}, "ground_state": {"method": "r²SCAN", "program": "dft", "energy_above_hull_meV_per_atom": 24, "magnetic_order": "ferromagnetic"}, "notes_on_the_results": {"notes": ["With 2% less and more volume (steps of 0.02 in ln V), and the shape and atoms relaxed, in the same magnetic order, the pressure changes by +0.82 and −0.76 GPa, which is a bulk modulus of 39.6 GPa. Each 1% of volume changes a by 0.33% and c by 0.34%.", "The integral of the spin density's size, which is 0.46 μB per atom, changes by −1.55% when squeezed and by +1.49% when stretched, so d ln m/d ln V is 0.76. The net moment changes by −0.011 and +0.011 μB per formula unit."]}, "run_times": {"this_property": ["r²SCAN relaxation in a fixed cell, 7 runs (9 atoms, 396 k-points, spin-polarised): from 31 s (1 step) to 2.0 min (3 steps) on 16 vCPUs, summing to 8.4 min."]}}